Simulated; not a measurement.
{"formula": "LaOsGeSi", "space_group": "P2_1/m", "property": "Mössbauer parameters", "of": {"nucleus": "189Os"}, "method": {"name": "r²SCAN", "program": "dft", "known_error": "These runs use's own PAW data, which differ from the ground state's."}, "notes": ["The parameters are for atoms at rest. Velocities are for the γ ray of 36.2 keV. The coupling is eQVzz, for the ground level's tabulated quadrupole moment Q of +860 mb (Stone, IAEA, INDC(NDS)-0833, 2021).", "The isomer shift is against a source of ¹⁸⁹Ir, from the density at the nucleus by a straight line that is fitted to the measured shifts of 5 sites. So few sites, none of them in an alloy, make the known error itself unsure, and three of them are complex ions, which we calculated in salts of our own choice. We haven't compared this nucleus's calculated couplings with measured ones.", "Spin–orbit coupling is left out, which can move the gradients at and beside Os. In our tests it moved some heavy elements' by next to nothing, and Bi's in Bi₂Se₃ by over half."], "values": {"sites": {"Os": {"isomer_shift_mm_per_s": 0.04, "quadrupole_coupling_mm_per_s": -7.48, "Vzz_1e21_V_per_m2": -10.5, "asymmetry": 0.62, "Vzz_axis": "towards a neighbouring Si"}}}, "structure": {"cell": {"a": 4.515, "b": 4.256, "c": 8.471, "beta": 102.45}, "sites": [["La", "2e", 0.1048, 0.25, 0.207], ["Os", "2e", 0.379, 0.25, 0.6062], ["Ge", "2e", 0.4433, 0.25, 0.9021], ["Si", "2e", 0.8298, 0.25, 0.5014]], "relaxed_in": "r²SCAN", "starting_structure": "a calculated one from the Open Quantum Materials Database"}, "ground_state": {"method": "r²SCAN", "program": "dft", "energy_above_hull_meV_per_atom": 0, "magnetic_order": "none"}, "notes_on_the_results": {"notes": ["By Löwdin's projections in the DFT code, Os's d orbitals hold 7.23 electrons, and dxy + dx²−y² − (dxz + dyz)/2 − dz² is −0.02, with z along the axis of Vzz. These counts move charge from anions to cations, so they compare only between sites with like neighbours, and to about 0.03 electron. A positive imbalance makes Vzz more positive, but uneven p orbitals, which aren't counted, often outweigh it."]}, "run_times": {"this_property": ["r²SCAN single point with electric field gradients (8 atoms, 2,520 k-points): 1.8 min on 16 vCPUs (Intel Xeon).", "r²SCAN single point with electric field gradients on a coarser k-mesh as a check (8 atoms, 1,120 k-points): 2.0 min on 4 vCPUs (Intel Xeon).", "r²SCAN single point (8 atoms, 528 k-points): 13 s on 16 vCPUs (Intel Xeon).", "Together these used 40 vCPU-minutes."]}}